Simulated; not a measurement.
{"material": "Ir₂Si on c-BN(001)", "family": "contacts to nitride semiconductors", "design": {"semiconductor": "c-BN", "face": "(001)", "contact": "Ir2Si"}, "name": "Ir₂Si on c-BN(001)", "semiconductor": "c-BN", "semiconductor_face": "(001)", "contact": "Ir2Si", "contact_structure": "Co₂Si type", "contact_space_group": "Pnma", "spin": "none, so any magnetic order is left out", "terminating_element": null, "segregated_element": null, "method": "Periodic cells of alternating semiconductor and contact, each with two interfaces and its own orientation of the contact, which takes the strain. The learned potential PET-MAD chose each cell's endings and arrangement. Our DFT code then relaxed all but the semiconductor's middle in r²SCAN (PAW, 480 eV). A barrier joins r²SCAN's Fermi level to the bulk's HSE06 band edges through the electrostatic potential in that middle, with spin–orbit coupling in the valence edge. It and the interface energy are means of the cell's two interfaces. The interface energy is against the bulk semiconductor and the strained contact, whose strain energy is the learned potential's, at the chemical potentials given, which are in the middle of any range that is left free, and against the pure element for any added atoms. That with no reservoir has each cell at the potentials that favour it least, of those that the two crystals allow. A relaxation has settled once its forces are under 0.12 eV/Å and the next step promises under 0.03 eV, or once they are under 0.35 eV/Å and two steps have gained under 0.03 eV.", "check_against_measurements": {"summary": "This method failed its comparison with measurements on such contacts. Against published electron barriers of 13 contacts on GaN and AlN, it was 1.16 eV off (root mean square), though studies of n-type and p-type layers differ by more than that among themselves. Within one study, the difference between two contacts was 1.00 eV off, which is worse than the 0.42 eV of predicting none. AlGaN₂, BN, most compounds and interface energies are unchecked. That comparison came before the search was made to favour stoichiometric faces, and a rerun of most of its cases was still worse than predicting none. The calculated gaps of GaN and AlN are 3.15 and 5.61 eV, against a measured 3.43 (Liu et al., MRS Proceedings) and 6.02 (Physical Review B 82, 075208, 2010). So these values are this method's, and aren't known to be a real contact's.", "properties": {}}, "notes": ["every interface is clean and at 0 K; the search lets the outer 3 to 4 Å of each crystal mix, which for a reactive metal can take up most or all of the contact, as that may be only 11 Å thick", "the search is short and can miss the lowest arrangement, and the barriers have no image lowering or band bending", "the k-mesh is shifted to leave out the zone's centre, so states at a band's very edge aren't sampled; a negative barrier means that the Fermi level lies in the band, and its size is rough", "VASP supplied the band edges' small steps from the k-mesh to the true extrema, and the spin–orbit shift", "in choosing the cells, any more or less N than a stoichiometric face has was priced at whichever end of the semiconductor's range of chemical potentials favours it least"], "electron_barrier_eV": 3.29, "hole_barrier_eV": 2.49, "hse06_band_gap_eV": 5.78, "interface_energy_J_per_m2": 3.83, "interface_energy_with_no_reservoir_J_per_m2": 4.36, "values_are": "means over the cells", "cells_without_a_result": 0, "barrier_standard_error_eV": 0.19, "barrier_standard_error_is": "from the 0.27 eV by which such a contact's cells usually scatter", "chemical_potentials_against_the_elements_eV": {"B": -1.32, "N": -1.32, "Ir": -0.37, "Si": -0.74}, "cells": [{"contact_face": "(010)", "contact_strains_percent": [-0.1, -3.2], "area_angstrom2": 39.2, "formula": "B57Ir24N57Si15", "electron_barrier_eV": 3.26, "hole_barrier_eV": 2.52, "interface_energy_J_per_m2": 3.85, "k_mesh": [6, 4, 1], "largest_force_eV_per_angstrom": 0.301, "relaxation_settled": true, "thickest_mixed_layer_angstrom": 0.0, "contact_atoms": 39, "contact_atoms_over_3.6_angstrom_from_the_semiconductors": 21, "structure_from_the_learned_potential": {"lattice_angstrom": [[5.11, 0.0, 0.0], [0.0, 7.665, 0.0], [-1.158, -1.825, 30.864]], "species": ["Si", "Si", "Ir", "Ir", "Ir", "Ir", "Ir", "Si", "Si", "B", "B", "B", "N", "N", "N", "N", "N", "N", "B", "B", "B", "B", "B", "B", "N", "N", "N", "N", "N", "N", "B", "B", "B", "B", "B", "B", "N", "N", "N", "N", "N", "N", "B", "B", "B", "B", "B", "B", "N", "N", "N", "N", "N", "N", "B", "B", "B", "B", "B", "B", "N", "N", "N", "N", "N", "N", "B", "B", "B", "B", "B", "B", "N", "N", "N", "N", "N", "N", "B", "B", "B", "B", "B", "B", "N", "N", "N", "N", "N", "N", "B", "B", "B", "B", "B", "B", "N", "N", "N", "N", "N", "N", "B", "B", "B", "B", "B", "B", "N", "N", "N", "N", "N", "N", "B", "B", "B", "B", "B", "B", "N", "N", "N", "Ir", "Ir", "Ir", "Si", "Si", "Si", "Ir", "Ir", "Ir", "Si", "Ir", "Si", "Si", "Ir", "Si", "Ir", "Ir", "Ir", "Ir", "Ir", "Si", "Ir", "Si", "Ir", "Si", "Ir", "Si", "Ir", "Ir", "Ir"], "cartesian_positions_angstrom": [[1.18, 2.637, -9.979], [4.12, 0.972, -9.75], [3.404, 3.257, -9.755], [1.418, 4.983, -9.066], [1.13, 0.053, -8.947], [3.671, 6.461, -8.855], [0.182, 2.519, -7.914], [2.508, 2.6, -7.583], [4.998, 5.141, -7.462], [2.496, 7.579, -7.257], [2.529, 5.216, -7.246], [0.082, 7.596, -7.159], [2.612, 1.206, -6.392], [2.579, 3.924, -6.355], [0.03, 1.169, -6.325], [2.496, 6.4, -6.28], [5.092, 3.868, -6.27], [5.108, 6.427, -6.235], [3.858, 1.262, -5.447], [1.307, 1.25, -5.433], [1.271, 3.859, -5.424], [3.832, 3.835, -5.413], [3.815, 6.398, -5.361], [1.264, 6.387, -5.338], [1.302, 2.554, -4.549], [3.836, 2.545, -4.533], [3.83, 7.675, -4.502], [1.288, 0.003, -4.488], [3.819, 5.11, -4.499], [1.276, 5.107, -4.489], [2.561, 0.007, -3.596], [2.567, 2.549, -3.617], [2.55, 5.107, -3.594], [5.112, 0.005, -3.598], [5.121, 2.552, -3.625], [5.105, 5.109, -3.601], [2.555, 1.278, -2.71], [2.555, 3.832, -2.71], [2.555, 6.387, -2.71], [5.11, 1.278, -2.71], [5.11, 3.832, -2.71], [5.11, 6.387, -2.71], [3.832, 6.387, -1.807], [3.832, 1.278, -1.807], [3.832, 3.832, -1.807], [1.278, 6.387, -1.807], [1.278, 1.278, -1.807], [1.278, 3.832, -1.807], [3.832, 7.665, -0.903], [3.832, 2.555, -0.903], [3.832, 5.11, -0.903], [1.278, 7.665, -0.903], [1.278, 2.555, -0.903], [1.278, 5.11, -0.903], [0.0, 5.11, 0.0], [0.0, 0.0, 0.0], [0.0, 2.555, 0.0], [2.555, 5.11, 0.0], [2.555, 0.0, 0.0], [2.555, 2.555, 0.0], [0.0, 6.387, 0.903], [0.0, 1.278, 0.903], [0.0, 3.832, 0.903], [2.555, 6.387, 0.903], [2.555, 1.278, 0.903], [2.555, 3.832, 0.903], [1.278, 3.832, 1.807], [1.278, 6.387, 1.807], [1.278, 1.278, 1.807], [3.832, 3.832, 1.807], [3.832, 6.387, 1.807], [3.832, 1.278, 1.807], [1.278, 5.11, 2.71], [1.278, 7.665, 2.71], [1.278, 2.555, 2.71], [3.832, 5.11, 2.71], [3.832, 7.665, 2.71], [3.832, 2.555, 2.71], [2.558, 2.553, 3.604], [2.557, 5.111, 3.606], [2.553, 0.004, 3.604], [-0.001, 2.556, 3.606], [0.0, 5.11, 3.606], [0.004, 0.0, 3.605], [2.558, 3.832, 4.503], [2.55, 6.388, 4.506], [5.108, 3.833, 4.511], [-0.003, 6.387, 4.509], [-0.004, 1.279, 4.507], [2.557, 1.279, 4.509], [1.278, 1.278, 5.396], [1.284, 3.833, 5.399], [1.277, 6.389, 5.402], [3.827, 6.387, 5.399], [3.832, 1.282, 5.402], [3.828, 3.829, 5.405], [1.279, 7.665, 6.299], [3.829, 0.008, 6.296], [3.824, 5.106, 6.306], [1.279, 2.558, 6.307], [1.278, 5.11, 6.307], [3.83, 2.549, 6.311], [0.002, -0.001, 7.183], [5.101, 5.111, 7.189], [0.006, 2.554, 7.193], [2.556, 0.009, 7.196], [2.555, 5.114, 7.206], [2.552, 2.539, 7.21], [0.04, 1.281, 8.067], [5.095, 6.37, 8.09], [2.558, 6.418, 8.1], [5.086, 3.85, 8.112], [2.536, 3.804, 8.116], [2.56, 1.27, 8.137], [1.271, 6.366, 8.951], [3.896, 1.277, 8.958], [1.247, 3.851, 8.996], [3.81, 3.781, 9.004], [3.832, 6.442, 9.029], [1.28, 1.235, 9.045], [1.352, 5.129, 9.779], [4.078, 0.057, 9.806], [3.941, 2.507, 9.808], [1.013, 7.535, 10.738], [3.179, 5.223, 10.849], [0.72, 2.491, 10.886], [0.31, 4.82, 11.149], [2.93, 2.864, 11.178], [3.335, 7.631, 11.343], [4.708, 6.375, 12.948], [2.302, 1.336, 12.976], [1.549, 4.225, 13.082], [5.032, 1.161, 13.059], [4.117, 3.451, 13.098], [2.295, 6.434, 13.174], [0.42, 4.969, 15.134], [1.275, 7.274, 15.105], [2.985, 2.648, 15.108], [3.851, 0.337, 15.068], [0.606, 2.465, 15.076], [3.168, 5.19, 15.137], [1.542, 4.193, 17.136], [4.101, 3.469, 17.118], [2.4, 6.483, 17.217], [4.793, 6.296, 17.162], [4.962, 1.152, 17.063], [2.221, 1.338, 17.032], [0.481, 4.726, 19.635], [1.198, 7.008, 19.346], [2.97, 2.734, 19.153], [3.781, 0.33, 19.05], [0.599, 2.433, 19.048], [3.226, 5.107, 19.206]]}, "structure_relaxed_in_r2scan": {"lattice_angstrom": [[5.11, 0.0, 0.0], [0.0, 7.665, 0.0], [-1.282, -1.933, 30.902]], "species": ["Si", "Si", "Ir", "Ir", "Ir", "Ir", "Ir", "Si", "Si", "B", "B", "B", "N", "N", "N", "N", "N", "N", "B", "B", "B", "B", "B", "B", "N", "N", "N", "N", "N", "N", "B", "B", "B", "B", "B", "B", "N", "N", "N", "N", "N", "N", "B", "B", "B", "B", "B", "B", "N", "N", "N", "N", "N", "N", "B", "B", "B", "B", "B", "B", "N", "N", "N", "N", "N", "N", "B", "B", "B", "B", "B", "B", "N", "N", "N", "N", "N", "N", "B", "B", "B", "B", "B", "B", "N", "N", "N", "N", "N", "N", "B", "B", "B", "B", "B", "B", "N", "N", "N", "N", "N", "N", "B", "B", "B", "B", "B", "B", "N", "N", "N", "N", "N", "N", "B", "B", "B", "B", "B", "B", "N", "N", "N", "Ir", "Ir", "Ir", "Si", "Si", "Si", "Ir", "Ir", "Ir", "Si", "Ir", "Si", "Si", "Ir", "Si", "Ir", "Ir", "Ir", "Ir", "Ir", "Si", "Ir", "Si", "Ir", "Si", "Ir", "Si", "Ir", "Ir", "Ir"], "cartesian_positions_angstrom": [[1.186, 2.686, -10.014], [4.147, 1.007, -9.771], [3.45, 3.267, -9.804], [1.431, 4.948, -9.082], [1.04, 0.027, -9.001], [3.626, 6.515, -8.855], [0.203, 2.526, -7.917], [2.552, 2.603, -7.578], [4.992, 5.158, -7.479], [2.511, 7.564, -7.271], [2.541, 5.221, -7.239], [0.092, 7.603, -7.145], [2.606, 1.197, -6.397], [2.588, 3.92, -6.35], [0.018, 1.179, -6.343], [2.497, 6.403, -6.266], [5.095, 3.867, -6.296], [5.113, 6.424, -6.236], [3.853, 1.255, -5.46], [1.297, 1.254, -5.458], [1.275, 3.856, -5.446], [3.842, 3.841, -5.429], [3.815, 6.398, -5.374], [1.269, 6.393, -5.346], [1.29, 2.55, -4.56], [3.83, 2.547, -4.548], [3.83, 7.67, -4.505], [1.29, 0.013, -4.489], [3.835, 5.113, -4.496], [1.28, 5.107, -4.493], [2.563, 0.008, -3.599], [2.56, 2.55, -3.632], [2.56, 5.105, -3.602], [5.111, 0.008, -3.604], [5.11, 2.551, -3.635], [5.113, 5.106, -3.601], [2.555, 1.278, -2.71], [2.555, 3.832, -2.71], [2.555, 6.387, -2.71], [5.11, 1.278, -2.71], [5.11, 3.832, -2.71], [5.11, 6.387, -2.71], [3.832, 6.387, -1.807], [3.832, 1.278, -1.807], [3.832, 3.832, -1.807], [1.278, 6.387, -1.807], [1.278, 1.278, -1.807], [1.278, 3.832, -1.807], [3.832, 7.665, -0.903], [3.832, 2.555, -0.903], [3.832, 5.11, -0.903], [1.278, 7.665, -0.903], [1.278, 2.555, -0.903], [1.278, 5.11, -0.903], [0.0, 5.11, 0.0], [0.0, 0.0, 0.0], [0.0, 2.555, 0.0], [2.555, 5.11, 0.0], [2.555, 0.0, 0.0], [2.555, 2.555, 0.0], [0.0, 6.387, 0.903], [0.0, 1.278, 0.903], [0.0, 3.832, 0.903], [2.555, 6.387, 0.903], [2.555, 1.278, 0.903], [2.555, 3.832, 0.903], [1.278, 3.832, 1.807], [1.278, 6.387, 1.807], [1.278, 1.278, 1.807], [3.832, 3.832, 1.807], [3.832, 6.387, 1.807], [3.832, 1.278, 1.807], [1.278, 5.11, 2.71], [1.278, 7.665, 2.71], [1.278, 2.555, 2.71], [3.832, 5.11, 2.71], [3.832, 7.665, 2.71], [3.832, 2.555, 2.71], [2.555, 2.556, 3.611], [2.555, 5.11, 3.611], [2.555, -0.003, 3.611], [0.0, 2.552, 3.611], [0.0, 5.104, 3.614], [-0.0, -0.001, 3.612], [2.561, 3.833, 4.514], [2.556, 6.385, 4.516], [5.109, 3.826, 4.518], [0.004, 6.384, 4.514], [0.005, 1.277, 4.515], [2.554, 1.278, 4.51], [1.281, 1.274, 5.417], [1.283, 3.836, 5.413], [1.281, 6.378, 5.419], [3.833, 6.388, 5.415], [3.832, 1.274, 5.411], [3.832, 3.826, 5.423], [1.282, 7.656, 6.313], [3.833, 0.005, 6.316], [3.817, 5.106, 6.318], [1.283, 2.562, 6.313], [1.275, 5.103, 6.331], [3.836, 2.544, 6.323], [0.005, -0.001, 7.207], [5.094, 5.108, 7.216], [0.013, 2.557, 7.213], [2.556, 0.011, 7.221], [2.55, 5.11, 7.234], [2.553, 2.539, 7.227], [0.038, 1.283, 8.086], [5.095, 6.368, 8.109], [2.556, 6.42, 8.116], [5.101, 3.85, 8.136], [2.544, 3.798, 8.139], [2.553, 1.275, 8.163], [1.269, 6.381, 8.972], [3.901, 1.279, 8.982], [1.26, 3.846, 9.029], [3.816, 3.788, 9.029], [3.822, 6.438, 9.047], [1.264, 1.237, 9.071], [1.361, 5.145, 9.794], [4.064, 0.058, 9.834], [3.964, 2.508, 9.837], [0.921, 7.55, 10.77], [3.16, 5.202, 10.879], [0.691, 2.507, 10.905], [0.291, 4.831, 11.149], [2.915, 2.857, 11.174], [3.222, 7.591, 11.316], [4.665, 6.369, 12.941], [2.264, 1.334, 12.944], [1.524, 4.23, 13.074], [4.987, 1.158, 13.108], [4.079, 3.422, 13.108], [2.282, 6.43, 13.238], [0.376, 4.912, 15.172], [1.219, 7.216, 15.159], [2.938, 2.649, 15.128], [3.794, 0.318, 15.051], [0.581, 2.454, 15.081], [3.13, 5.129, 15.147], [1.512, 4.176, 17.211], [4.068, 3.424, 17.158], [2.329, 6.468, 17.278], [4.707, 6.249, 17.194], [4.927, 1.078, 17.065], [2.18, 1.317, 17.015], [0.518, 4.592, 19.755], [1.105, 6.89, 19.444], [2.921, 2.626, 19.144], [3.689, 0.245, 19.04], [0.546, 2.334, 19.056], [3.225, 5.022, 19.27]]}}, {"contact_face": "(001)", "contact_strains_percent": [-3.2, -3.8], "area_angstrom2": 39.2, "formula": "B58Ir36N58Si22", "electron_barrier_eV": 3.32, "hole_barrier_eV": 2.46, "interface_energy_J_per_m2": 3.82, "rough_electron_barriers_at_the_semiconductors_upper_and_lower_faces_from_the_field_in_its_middle_eV": [3.61, 3.04], "k_mesh": [6, 4, 1], "largest_force_eV_per_angstrom": 0.243, "relaxation_settled": true, "thickest_mixed_layer_angstrom": 0.6, "contact_atoms": 58, "contact_atoms_over_3.6_angstrom_from_the_semiconductors": 41, "structure_from_the_learned_potential": {"lattice_angstrom": [[5.11, 0.0, 0.0], [0.0, 7.665, 0.0], [-1.039, 3.223, 38.063]], "species": ["Ir", "Ir", "Ir", "Ir", "Si", "Si", "Ir", "Si", "Ir", "Ir", "Ir", "N", "Si", "Si", "B", "B", "B", "B", "N", "N", "N", "N", "N", "N", "B", "B", "B", "B", "B", "B", "N", "N", "N", "N", "N", "N", "B", "B", "B", "B", "B", "B", "N", "N", "N", "N", "N", "N", "B", "B", "B", "B", "B", "B", "N", "N", "N", "N", "N", "N", "B", "B", "B", "B", "B", "B", "N", "N", "N", "N", "N", "N", "B", "B", "B", "B", "B", "B", "N", "N", "N", "N", "N", "N", "B", "B", "B", "B", "B", "B", "N", "N", "N", "N", "N", "N", "B", "B", "B", "B", "B", "B", "N", "N", "N", "N", "N", "N", "B", "B", "B", "B", "B", "B", "N", "N", "N", "N", "N", "N", "B", "B", "B", "B", "B", "B", "N", "N", "N", "Si", "Ir", "Ir", "Si", "Si", "Ir", "Ir", "Si", "Si", "Ir", "Ir", "Ir", "Ir", "Si", "Si", "Ir", "Ir", "Ir", "Ir", "Si", "Si", "Ir", "Ir", "Ir", "Ir", "Si", "Si", "Ir", "Ir", "Ir", "Ir", "Si", "Si", "Ir", "Ir", "Ir", "Ir", "Si", "Si", "Ir", "Ir", "Ir", "Ir", "Si", "Si"], "cartesian_positions_angstrom": [[1.464, 1.861, -13.784], [1.51, 5.735, -13.691], [4.129, 5.695, -13.158], [4.04, 1.934, -13.173], [2.692, 3.898, -12.464], [2.889, 0.031, -12.393], [0.65, 7.338, -11.44], [0.156, 2.198, -11.295], [0.605, 4.433, -10.834], [2.509, 2.057, -10.809], [3.228, 5.878, -10.754], [5.094, 1.176, -9.89], [3.781, 3.81, -9.519], [1.403, 6.363, -9.411], [1.254, 1.37, -9.068], [3.833, 1.245, -9.071], [1.167, 3.852, -8.94], [3.691, 6.351, -8.88], [1.304, 0.066, -8.177], [3.816, 7.649, -8.15], [3.839, 2.51, -8.149], [1.248, 2.592, -8.125], [1.296, 5.073, -8.089], [3.851, 5.122, -8.069], [0.015, 0.007, -7.237], [2.562, 2.56, -7.229], [2.542, 0.009, -7.216], [5.086, 2.554, -7.201], [5.109, 5.101, -7.178], [2.568, 5.098, -7.168], [-0.001, 1.27, -6.323], [2.551, 1.282, -6.329], [0.012, 6.4, -6.322], [2.549, 6.398, -6.31], [2.561, 3.819, -6.306], [5.102, 3.824, -6.294], [1.278, 1.279, -5.409], [3.829, 1.275, -5.409], [3.834, 6.398, -5.408], [1.282, 6.395, -5.404], [1.28, 3.822, -5.399], [3.829, 3.826, -5.393], [3.828, 0.002, -4.516], [1.277, 5.111, -4.523], [1.282, 2.55, -4.515], [3.832, 5.112, -4.524], [1.28, 0.002, -4.518], [3.829, 2.549, -4.511], [2.553, 0.0, -3.6], [2.554, 2.555, -3.597], [2.556, 5.111, -3.607], [5.112, 0.003, -3.607], [5.113, 2.553, -3.606], [5.109, 5.11, -3.608], [2.555, 1.278, -2.71], [2.555, 3.832, -2.71], [2.555, 6.387, -2.71], [5.11, 1.278, -2.71], [5.11, 3.832, -2.71], [5.11, 6.387, -2.71], [3.832, 6.387, -1.807], [3.832, 1.278, -1.807], [3.832, 3.832, -1.807], [1.278, 6.387, -1.807], [1.278, 1.278, -1.807], [1.278, 3.832, -1.807], [3.832, 7.665, -0.903], [3.832, 2.555, -0.903], [3.832, 5.11, -0.903], [1.278, 7.665, -0.903], [1.278, 2.555, -0.903], [1.278, 5.11, -0.903], [0.0, 5.11, 0.0], [0.0, 0.0, 0.0], [0.0, 2.555, 0.0], [2.555, 5.11, 0.0], [2.555, 0.0, 0.0], [2.555, 2.555, 0.0], [0.0, 6.387, 0.903], [0.0, 1.278, 0.903], [0.0, 3.832, 0.903], [2.555, 6.387, 0.903], [2.555, 1.278, 0.903], [2.555, 3.832, 0.903], [1.278, 3.832, 1.807], [1.278, 6.387, 1.807], [1.278, 1.278, 1.807], [3.832, 3.832, 1.807], [3.832, 6.387, 1.807], [3.832, 1.278, 1.807], [1.278, 5.11, 2.71], [1.278, 7.665, 2.71], [1.278, 2.555, 2.71], [3.832, 5.11, 2.71], [3.832, 7.665, 2.71], [3.832, 2.555, 2.71], [2.552, 2.557, 3.603], [2.558, 5.111, 3.604], [2.553, -0.003, 3.603], [0.004, 2.56, 3.597], [-0.003, 5.11, 3.597], [0.003, -0.006, 3.602], [0.004, 1.279, 4.487], [2.551, 1.278, 4.502], [5.111, 6.368, 4.515], [2.556, 3.843, 4.518], [0.001, 3.847, 4.508], [2.554, 6.376, 4.521], [3.841, 1.278, 5.357], [1.27, 1.279, 5.385], [3.839, 3.844, 5.406], [3.835, 6.372, 5.412], [1.274, 3.856, 5.412], [1.276, 6.364, 5.418], [3.843, 2.522, 6.281], [1.265, 2.588, 6.284], [1.264, 7.633, 6.284], [3.839, 0.034, 6.281], [3.853, 5.106, 6.348], [1.293, 5.108, 6.399], [5.087, 7.622, 7.125], [5.09, 2.598, 7.127], [2.575, 2.517, 7.209], [2.573, 0.029, 7.209], [5.115, 5.105, 7.301], [2.608, 5.105, 7.31], [2.367, 1.273, 8.021], [2.771, 3.763, 8.122], [2.772, 6.448, 8.119], [0.662, 1.276, 8.635], [4.837, 6.518, 8.942], [4.831, 3.697, 8.946], [1.98, 3.382, 9.642], [1.985, 6.835, 9.641], [1.266, 1.277, 10.846], [1.191, 5.11, 10.952], [4.014, 5.112, 11.088], [4.139, 1.278, 11.378], [2.93, 3.202, 11.845], [2.926, 7.019, 11.848], [0.344, 7.061, 12.758], [0.347, 3.157, 12.757], [1.371, 1.277, 13.74], [1.428, 5.11, 13.574], [3.731, 1.276, 13.79], [3.785, 5.108, 13.748], [2.092, 3.217, 15.018], [2.092, 6.999, 15.017], [4.45, 3.197, 15.179], [4.45, 7.023, 15.18], [0.42, 1.277, 16.051], [0.414, 5.109, 16.035], [2.977, 1.276, 16.848], [2.979, 5.108, 16.86], [1.886, 3.191, 17.69], [1.887, 7.026, 17.691], [4.639, 3.188, 17.893], [4.64, 7.027, 17.892], [1.222, 1.275, 19.111], [1.219, 5.107, 19.101], [3.951, 1.275, 19.252], [3.96, 5.108, 19.252], [2.885, 3.198, 20.144], [2.887, 7.017, 20.141], [0.31, 3.209, 20.929], [0.316, 7.005, 20.94], [1.445, 1.277, 21.678], [1.407, 5.103, 21.788], [3.805, 1.262, 22.024], [3.762, 5.124, 22.05], [2.081, 3.146, 23.141], [2.054, 7.073, 23.143], [4.499, 3.183, 23.279], [4.487, 7.046, 23.374]]}, "structure_relaxed_in_r2scan": {"lattice_angstrom": [[5.11, 0.0, 0.0], [0.0, 7.665, 0.0], [-1.36, 3.336, 37.993]], "species": ["Ir", "Ir", "Ir", "Ir", "Si", "Si", "Ir", "Si", "Ir", "Ir", "Ir", "N", "Si", "Si", "B", "B", "B", "B", "N", "N", "N", "N", "N", "N", "B", "B", "B", "B", "B", "B", "N", "N", "N", "N", "N", "N", "B", "B", "B", "B", "B", "B", "N", "N", "N", "N", "N", "N", "B", "B", "B", "B", "B", "B", "N", "N", "N", "N", "N", "N", "B", "B", "B", "B", "B", "B", "N", "N", "N", "N", "N", "N", "B", "B", "B", "B", "B", "B", "N", "N", "N", "N", "N", "N", "B", "B", "B", "B", "B", "B", "N", "N", "N", "N", "N", "N", "B", "B", "B", "B", "B", "B", "N", "N", "N", "N", "N", "N", "B", "B", "B", "B", "B", "B", "N", "N", "N", "N", "N", "N", "B", "B", "B", "B", "B", "B", "N", "N", "N", "Si", "Ir", "Ir", "Si", "Si", "Ir", "Ir", "Si", "Si", "Ir", "Ir", "Ir", "Ir", "Si", "Si", "Ir", "Ir", "Ir", "Ir", "Si", "Si", "Ir", "Ir", "Ir", "Ir", "Si", "Si", "Ir", "Ir", "Ir", "Ir", "Si", "Si", "Ir", "Ir", "Ir", "Ir", "Si", "Si", "Ir", "Ir", "Ir", "Ir", "Si", "Si"], "cartesian_positions_angstrom": [[1.771, 1.709, -13.696], [1.748, 5.666, -13.64], [4.36, 5.66, -13.113], [4.372, 1.734, -13.1], [3.417, 3.715, -12.223], [3.134, -0.094, -12.361], [0.795, 7.42, -11.67], [0.482, 2.357, -11.234], [0.219, 4.609, -10.755], [2.673, 1.81, -10.858], [2.866, 5.77, -10.837], [5.133, 1.252, -9.943], [3.64, 3.808, -9.383], [1.209, 6.341, -9.357], [1.283, 1.357, -9.105], [3.869, 1.259, -9.101], [1.253, 3.903, -9.002], [3.72, 6.318, -8.995], [1.291, 0.062, -8.183], [3.816, 7.638, -8.209], [3.852, 2.5, -8.128], [1.275, 2.598, -8.157], [1.28, 5.083, -8.039], [3.812, 5.131, -8.067], [-0.001, 0.001, -7.265], [2.56, 2.56, -7.242], [2.547, 0.003, -7.257], [5.109, 2.556, -7.228], [5.097, 5.101, -7.189], [2.548, 5.118, -7.167], [0.001, 1.265, -6.339], [2.554, 1.278, -6.343], [-0.003, 6.398, -6.325], [2.545, 6.407, -6.315], [2.566, 3.827, -6.306], [5.103, 3.825, -6.306], [1.279, 1.271, -5.429], [3.83, 1.277, -5.427], [3.826, 6.401, -5.418], [1.273, 6.399, -5.413], [1.28, 3.824, -5.413], [3.834, 3.823, -5.405], [3.833, 0.004, -4.521], [1.271, 5.11, -4.519], [1.276, 2.545, -4.518], [3.831, 5.114, -4.519], [1.279, 0.006, -4.515], [3.833, 2.547, -4.515], [2.558, 0.003, -3.612], [2.556, 2.552, -3.613], [2.552, 5.112, -3.615], [5.11, 0.002, -3.613], [5.11, 2.552, -3.612], [5.107, 5.112, -3.612], [2.555, 1.278, -2.71], [2.555, 3.832, -2.71], [2.555, 6.387, -2.71], [5.11, 1.278, -2.71], [5.11, 3.832, -2.71], [5.11, 6.387, -2.71], [3.832, 6.387, -1.807], [3.832, 1.278, -1.807], [3.832, 3.832, -1.807], [1.278, 6.387, -1.807], [1.278, 1.278, -1.807], [1.278, 3.832, -1.807], [3.832, 7.665, -0.903], [3.832, 2.555, -0.903], [3.832, 5.11, -0.903], [1.278, 7.665, -0.903], [1.278, 2.555, -0.903], [1.278, 5.11, -0.903], [0.0, 5.11, 0.0], [0.0, 0.0, 0.0], [0.0, 2.555, 0.0], [2.555, 5.11, 0.0], [2.555, 0.0, 0.0], [2.555, 2.555, 0.0], [0.0, 6.387, 0.903], [0.0, 1.278, 0.903], [0.0, 3.832, 0.903], [2.555, 6.387, 0.903], [2.555, 1.278, 0.903], [2.555, 3.832, 0.903], [1.278, 3.832, 1.807], [1.278, 6.387, 1.807], [1.278, 1.278, 1.807], [3.832, 3.832, 1.807], [3.832, 6.387, 1.807], [3.832, 1.278, 1.807], [1.278, 5.11, 2.71], [1.278, 7.665, 2.71], [1.278, 2.555, 2.71], [3.832, 5.11, 2.71], [3.832, 7.665, 2.71], [3.832, 2.555, 2.71], [2.554, 2.56, 3.613], [2.554, 5.11, 3.617], [2.554, -0.008, 3.613], [0.004, 2.559, 3.614], [0.003, 5.115, 3.614], [0.005, 0.001, 3.614], [0.004, 1.28, 4.502], [2.551, 1.276, 4.502], [5.116, 6.381, 4.52], [2.552, 3.841, 4.522], [0.0, 3.846, 4.518], [2.56, 6.379, 4.526], [3.837, 1.274, 5.387], [1.277, 1.279, 5.405], [3.834, 3.843, 5.421], [3.842, 6.377, 5.422], [1.276, 3.854, 5.442], [1.28, 6.374, 5.444], [3.835, 2.529, 6.289], [1.272, 2.583, 6.302], [1.269, 7.644, 6.306], [3.836, 0.022, 6.292], [3.85, 5.11, 6.342], [1.283, 5.113, 6.422], [5.09, 7.689, 7.157], [5.091, 2.528, 7.151], [2.58, 2.516, 7.228], [2.58, 0.042, 7.226], [5.097, 5.112, 7.303], [2.619, 5.114, 7.321], [2.384, 1.279, 8.054], [2.763, 3.773, 8.133], [2.762, 6.454, 8.136], [0.645, 1.277, 8.654], [4.766, 6.459, 8.962], [4.767, 3.759, 8.959], [1.927, 3.368, 9.629], [1.925, 6.853, 9.632], [1.191, 1.278, 10.874], [1.118, 5.109, 10.902], [3.97, 5.108, 11.178], [4.098, 1.278, 11.416], [2.88, 3.199, 11.83], [2.882, 7.019, 11.83], [0.299, 7.05, 12.751], [0.298, 3.171, 12.752], [1.342, 1.278, 13.705], [1.383, 5.11, 13.558], [3.7, 1.278, 13.845], [3.721, 5.11, 13.784], [2.01, 3.218, 15.011], [2.014, 7.003, 15.011], [4.38, 3.197, 15.188], [4.381, 7.023, 15.19], [0.376, 1.278, 16.07], [0.35, 5.109, 16.052], [2.931, 1.28, 16.832], [2.925, 5.107, 16.849], [1.812, 3.193, 17.658], [1.817, 7.027, 17.648], [4.569, 3.19, 17.928], [4.582, 7.031, 17.909], [1.203, 1.278, 19.088], [1.192, 5.115, 19.085], [3.928, 1.28, 19.281], [3.924, 5.107, 19.27], [2.824, 3.196, 20.171], [2.857, 7.025, 20.142], [0.242, 3.183, 20.876], [0.306, 7.015, 20.941], [1.426, 1.268, 21.686], [1.42, 5.097, 21.69], [3.777, 1.224, 22.046], [3.767, 5.146, 22.034], [2.037, 3.17, 23.017], [2.003, 7.027, 23.232], [4.459, 3.185, 23.252], [4.499, 7.031, 23.38]]}}], "notes_on_the_results": {"notes": ["the search could add or remove atoms at the chemical potentials given, as if from a reservoir, and the interface energy includes what that gained; had the two crystals been their only source, with pure elements left over, the same cells would give 4.36 J/m², or less if those elements reacted in turn"]}, "run_times": ["structure search with the learned potential PET-MAD, 2 runs (153 to 174 atoms): 913 to 979 s each on 16 vCPUs (AMD EPYC).", "r²SCAN relaxation in our DFT code, 2 runs (153 to 174 atoms): 362 to 514 s each on 16 vCPUs (AMD EPYC, Intel Xeon).", "r²SCAN single point in our DFT code (153 atoms): 539 s on 16 vCPUs (AMD EPYC).", "r²SCAN single point in our DFT code (174 atoms): 188 s on 16 vCPUs (AMD EPYC)."]}